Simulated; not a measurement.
{"material": "Re on Ga₂AsSb(110)", "family": "semiconductors under one contact", "design": {"semiconductor": "Ga2AsSb", "face": "(110)", "contact": "Re"}, "name": "Re on Ga₂AsSb(110)", "semiconductor": "Ga2AsSb", "semiconductor_face": "(110)", "contact": "Re", "contact_structure": "hcp", "contact_space_group": "P6_3/mmc", "spin": "none, so any magnetic order is left out", "terminating_element": null, "segregated_element": null, "method": "Periodic cells of alternating semiconductor and contact, each with two interfaces and its own orientation of the contact, which takes the strain. The learned potential PET-MAD chose each cell's endings and arrangement. Our DFT code then relaxed all but the semiconductor's middle in r²SCAN (PAW, 480 eV). A barrier joins r²SCAN's Fermi level to the bulk's HSE06 band edges through the electrostatic potential in that middle, with spin–orbit coupling in the valence edge. It and the interface energy are means of the cell's two interfaces. The interface energy is against the bulk semiconductor and the strained contact, whose strain energy is the learned potential's, at the chemical potentials given, which are in the middle of any range that is left free, and against the pure element for any added atoms. That with no reservoir has each cell at the potentials that favour it least, of those that the two crystals allow with the difference between the two mixed elements held as given. A relaxation has settled once its forces are under 0.12 eV/Å and the next step promises under 0.03 eV, or once they are under 0.35 eV/Å and two steps have gained under 0.03 eV.", "check_against_measurements": {"summary": "The calculated electron barriers were compared with 84 published values, for cleanly laid metals and a few silicides on 16 semiconductors, and their difference between two semiconductors under one contact was 0.42 eV off (root mean square), or 0.38 eV without two partly finished cases. Diamond, SiC, GaN and ZnO were then set aside, as their barriers had been 0.6 to 1.2 eV off in separate checks of changing the contact, and on the other eleven it was 0.30 eV off, against 0.58 eV for predicting none, with barriers that were 0.16 eV too low on average, and nearly 0.4 eV on ZnS, ZnTe and CdTe. The difference between two contacts on one III–V crystal was worse than predicting none, and so was that between two nitrides or other such compounds on Si or Ge. On Ge, counting a later comparison, six of the seven contacts that were calculated under 0.35 eV measure 0.49 to 0.60. The ordered alloys, InAs, GaSb, AlSb, AlP, BP, BAs, BeTe, CdSe, the polar faces of CdS, compound contacts on any of these but Si and Ge, hole barriers, interface energies and the effect of changing the face are unchecked.", "properties": {"electron barrier": {"bar": "missed, with an error in a change of 0.42 eV, against a bar of 0.40 and 1.50 for predicting no change, once two partly finished cases are counted", "least_change_taken_as_resolved": "0.45 eV"}}, "failed": {"a barrier's change between two contacts on one III–V crystal": "an error in a change of 0.22 eV, against a bar of 0.40 and 0.17 for predicting no change", "a barrier's change between two nitrides or other such compounds on Si or Ge": "an error in a change of 0.36 eV, against a bar of 0.40 and 0.26 for predicting no change"}}, "notes": ["arsenic's chemical potential is against its layers as r²SCAN relaxed them, which lie much further apart than in grey arsenic", "every interface is clean and at 0 K; the search lets the outer 3 to 4 Å of each crystal mix, which for a reactive metal can take up most or all of the contact, as that may be only 11 Å thick", "the search is short and can miss the lowest arrangement, and the barriers have no image lowering or band bending", "the k-mesh is shifted to leave out the zone's centre, so states at a band's very edge aren't sampled; a negative barrier means that the Fermi level lies in the band, and its size is rough", "VASP supplied the band edges' small steps from the k-mesh to the true extrema, and the spin–orbit shift", "the two mixed elements' chemical potentials differ as the energies of formation of GaAs and GaSb do, or as nearly as the contact allows", "Ga₂AsSb is an ordered crystal, which stands for the alloy with equal parts", "a parent compound's calculated gap is 0.2 to 0.4 eV too narrow, so this crystal's is probably narrower than the real alloy's"], "caution": "Some of these results are doubtful; see the notes after them.", "electron_barrier_eV": 0.02, "hole_barrier_eV": 0.39, "hse06_band_gap_eV": 0.41, "interface_energy_J_per_m2": 1.36, "interface_energy_with_no_reservoir_J_per_m2": 1.4, "values_are": "means over the cells", "cells_without_a_result": 0, "barrier_standard_error_eV": 0.07, "barrier_standard_error_is": "from the 0.14 eV by which such a contact's cells usually scatter", "chemical_potentials_against_the_elements_eV": {"Ga": -0.2, "As": -0.63, "Sb": -0.2, "Re": 0.0}, "cells": [{"contact_face": "(0001)", "contact_strains_percent": [0.9, -1.1], "area_angstrom2": 98.6, "formula": "As24Ga52Re90Sb24", "electron_barrier_eV": 0.09, "hole_barrier_eV": 0.33, "interface_energy_J_per_m2": 1.26, "rough_electron_barriers_at_the_semiconductors_upper_and_lower_faces_from_the_field_in_its_middle_eV": [0.03, 0.14], "k_mesh": [4, 2, 1], "largest_force_eV_per_angstrom": 0.098, "relaxation_settled": true, "thickest_mixed_layer_angstrom": 0.0, "contact_atoms": 90, "contact_atoms_over_3.6_angstrom_from_the_semiconductors": 60, "structure_from_the_learned_potential": {"lattice_angstrom": [[-8.351, 0.0, 0.0], [-4.176, -11.811, 0.0], [-3.919, -2.878, 38.826]], "species": ["Re", "Re", "Re", "Re", "Re", "Re", "Re", "Re", "Re", "Re", "Re", "Re", "Re", "Re", "Re", "Re", "Re", "Re", "Re", "Re", "Re", "Re", "Re", "Re", "Re", "Re", "Re", "Re", "Re", "Re", "Ga", "Ga", "Ga", "Ga", "Ga", "Sb", "Ga", "Sb", "Sb", "Sb", "Ga", "As", "As", "Ga", "As", "As", "Ga", "Ga", "Ga", "Ga", "Ga", "Ga", "Sb", "Sb", "Sb", "Sb", "As", "Ga", "As", "Ga", "As", "Ga", "As", "Ga", "Ga", "Sb", "Ga", "Sb", "Ga", "Sb", "Ga", "Sb", "As", "Ga", "As", "Ga", "As", "Ga", "As", "Ga", "Ga", "Sb", "Ga", "Sb", "Ga", "Sb", "Ga", "Sb", "As", "Ga", "As", "Ga", "As", "Ga", "As", "Ga", "Ga", "Sb", "Ga", "Sb", "Ga", "Sb", "Ga", "Sb", "As", "As", "As", "As", "Ga", "Ga", "Ga", "Ga", "Ga", "Sb", "Sb", "Ga", "Sb", "Ga", "Ga", "Sb", "Ga", "Ga", "As", "Ga", "Ga", "Ga", "As", "As", "Ga", "As", "Re", "Re", "Re", "Re", "Re", "Re", "Re", "Re", "Re", "Re", "Re", "Re", "Re", "Re", "Re", "Re", "Re", "Re", "Re", "Re", "Re", "Re", "Re", "Re", "Re", "Re", "Re", "Re", "Re", "Re", "Re", "Re", "Re", "Re", "Re", "Re", "Re", "Re", "Re", "Re", "Re", "Re", "Re", "Re", "Re", "Re", "Re", "Re", "Re", "Re", "Re", "Re", "Re", "Re", "Re", "Re", "Re", "Re", "Re", "Re"], "cartesian_positions_angstrom": [[-4.698, -3.792, -16.104], [-4.7, -8.536, -16.106], [-7.519, -3.797, -16.102], [-6.124, -6.183, -16.09], [-3.325, -6.17, -16.077], [-7.5, -8.518, -16.08], [-6.1, -10.89, -16.07], [-8.895, -1.445, -16.069], [-6.095, -1.438, -16.062], [-3.308, -1.444, -16.061], [-8.881, -6.166, -16.054], [-8.9, -10.903, -16.046], [-10.296, -8.532, -16.045], [-11.647, -10.883, -16.031], [-1.931, -3.803, -15.982], [-6.104, -4.564, -14.013], [-8.913, -9.322, -13.976], [-10.284, -6.941, -13.951], [-6.068, -9.307, -13.957], [-4.738, -6.958, -13.925], [-7.498, -2.224, -13.919], [-0.514, 0.151, -13.926], [-3.293, 0.145, -13.92], [-3.376, -4.6, -13.927], [-4.691, -2.217, -13.884], [-8.85, -4.574, -13.891], [-1.923, -2.2, -13.871], [-11.669, -9.285, -13.836], [-6.096, 0.133, -13.825], [-7.513, -6.934, -13.788], [-6.123, -3.096, -11.862], [-7.573, -8.668, -11.84], [-3.341, -7.123, -11.771], [-8.163, -1.139, -11.732], [-4.243, -0.877, -11.711], [-5.991, -5.933, -11.67], [-9.105, -6.29, -11.64], [-2.082, -3.888, -11.668], [-5.997, -10.945, -11.635], [-10.206, -10.067, -11.608], [-6.342, -8.712, -9.573], [-4.098, -7.524, -9.387], [-8.469, -7.276, -9.323], [-6.214, -2.886, -9.428], [-4.181, -1.45, -9.287], [-8.27, -1.496, -9.276], [-2.068, -2.73, -9.286], [-10.387, -8.817, -9.208], [-4.179, -6.044, -7.34], [-8.395, -0.056, -7.28], [-4.111, -0.076, -7.257], [-8.382, -5.955, -7.25], [-6.274, -10.251, -7.389], [-6.253, -4.457, -7.346], [-2.121, -4.424, -7.306], [-10.415, -10.425, -7.214], [-8.351, -7.381, -5.22], [-10.439, -8.755, -5.22], [-4.176, -7.381, -5.22], [-6.264, -8.755, -5.22], [-4.176, -1.476, -5.22], [-6.264, -2.85, -5.22], [-8.351, -1.476, -5.22], [-2.088, -2.85, -5.22], [-8.351, -6.008, -3.132], [-10.439, -10.334, -3.132], [-4.176, -6.008, -3.132], [-6.264, -10.334, -3.132], [-4.176, -0.103, -3.132], [-6.264, -4.429, -3.132], [-8.351, -0.103, -3.132], [-2.088, -4.429, -3.132], [-8.351, -7.381, -1.044], [-10.439, -8.755, -1.044], [-4.176, -7.381, -1.044], [-6.264, -8.755, -1.044], [-4.176, -1.476, -1.044], [-6.264, -2.85, -1.044], [-8.351, -1.476, -1.044], [-2.088, -2.85, -1.044], [-8.351, -6.008, 1.044], [-10.439, -10.334, 1.044], [-4.176, -6.008, 1.044], [-6.264, -10.334, 1.044], [-4.176, -0.103, 1.044], [-6.264, -4.429, 1.044], [-8.351, -0.103, 1.044], [-2.088, -4.429, 1.044], [-8.351, -7.381, 3.132], [-10.439, -8.755, 3.132], [-4.176, -7.381, 3.132], [-6.264, -8.755, 3.132], [-4.176, -1.476, 3.132], [-6.264, -2.85, 3.132], [-8.351, -1.476, 3.132], [-2.088, -2.85, 3.132], [-8.351, -6.008, 5.22], [-10.439, -10.334, 5.22], [-4.176, -6.008, 5.22], [-6.264, -10.334, 5.22], [-4.176, -0.103, 5.22], [-6.264, -4.429, 5.22], [-8.351, -0.103, 5.22], [-2.088, -4.429, 5.22], [-8.39, -1.541, 7.29], [-4.166, -7.408, 7.31], [-8.343, -7.359, 7.326], [-4.162, -1.437, 7.329], [-6.222, -2.748, 7.202], [-6.278, -8.72, 7.27], [-10.432, -8.734, 7.297], [-2.134, -2.882, 7.326], [-0.124, -0.133, 9.302], [-6.085, -4.322, 9.247], [-6.37, -10.385, 9.293], [-8.134, -5.953, 9.366], [-10.574, -10.404, 9.32], [-4.132, -6.102, 9.418], [-4.286, -0.135, 9.466], [-1.99, -4.478, 9.459], [-7.41, -6.082, 11.704], [-5.68, -3.524, 11.722], [-4.451, -7.263, 11.746], [-6.178, -9.686, 11.746], [-8.696, -3.419, 11.764], [-11.033, -9.768, 11.768], [-4.364, -1.195, 11.759], [-0.254, -0.558, 11.829], [-3.059, -3.93, 11.837], [-8.735, -8.385, 11.88], [-7.247, -4.336, 13.747], [-4.445, -9.04, 13.741], [-5.846, -11.419, 13.763], [-3.057, -6.646, 13.808], [-11.416, -11.423, 13.784], [-8.635, -11.437, 13.806], [-3.05, -1.959, 13.83], [-5.844, -1.934, 13.838], [-5.853, -6.679, 13.833], [-8.669, -6.726, 13.893], [-8.634, -1.973, 13.933], [-7.293, -9.052, 13.917], [-4.47, -4.37, 13.905], [-1.647, -4.351, 13.931], [-10.006, -9.04, 13.972], [-3.061, -0.374, 15.941], [-4.45, -7.468, 15.945], [-4.453, -2.726, 15.948], [-0.286, -0.364, 15.972], [-5.848, -0.371, 15.967], [-5.825, -9.832, 15.985], [-5.866, -5.11, 15.992], [-7.222, -2.75, 16.007], [-7.233, -7.46, 16.007], [-11.454, -9.836, 16.024], [-10.037, -7.449, 16.048], [-3.078, -5.111, 16.042], [-1.681, -2.736, 16.043], [-8.605, -5.097, 16.052], [-8.623, -9.839, 16.055], [-8.624, -1.954, 18.256], [-3.074, -1.956, 18.266], [-1.669, -4.324, 18.277], [-5.843, -1.956, 18.259], [-4.466, -4.307, 18.268], [-3.083, -6.688, 18.294], [-7.232, -4.316, 18.309], [-5.838, -6.677, 18.249], [-4.466, -9.036, 18.27], [-8.626, -6.69, 18.291], [-7.23, -9.044, 18.274], [-5.85, -11.409, 18.251], [-10.031, -9.048, 18.26], [-8.63, -11.421, 18.275], [-11.418, -11.416, 18.264], [-0.284, -0.379, 20.513], [-3.054, -0.38, 20.484], [-1.672, -2.733, 20.482], [-5.851, -0.374, 20.49], [-4.446, -2.733, 20.507], [-3.062, -5.092, 20.487], [-7.24, -2.731, 20.494], [-5.842, -5.11, 20.501], [-4.471, -7.467, 20.509], [-8.634, -5.093, 20.491], [-7.223, -7.461, 20.499], [-5.843, -9.834, 20.493], [-10.025, -7.463, 20.499], [-8.632, -9.823, 20.48], [-11.423, -9.827, 20.465]]}, "structure_relaxed_in_r2scan": {"lattice_angstrom": [[-8.351, 0.0, 0.0], [-4.176, -11.811, 0.0], [-3.926, -2.986, 38.943]], "species": ["Re", "Re", "Re", "Re", "Re", "Re", "Re", "Re", "Re", "Re", "Re", "Re", "Re", "Re", "Re", "Re", "Re", "Re", "Re", "Re", "Re", "Re", "Re", "Re", "Re", "Re", "Re", "Re", "Re", "Re", "Ga", "Ga", "Ga", "Ga", "Ga", "Sb", "Ga", "Sb", "Sb", "Sb", "Ga", "As", "As", "Ga", "As", "As", "Ga", "Ga", "Ga", "Ga", "Ga", "Ga", "Sb", "Sb", "Sb", "Sb", "As", "Ga", "As", "Ga", "As", "Ga", "As", "Ga", "Ga", "Sb", "Ga", "Sb", "Ga", "Sb", "Ga", "Sb", "As", "Ga", "As", "Ga", "As", "Ga", "As", "Ga", "Ga", "Sb", "Ga", "Sb", "Ga", "Sb", "Ga", "Sb", "As", "Ga", "As", "Ga", "As", "Ga", "As", "Ga", "Ga", "Sb", "Ga", "Sb", "Ga", "Sb", "Ga", "Sb", "As", "As", "As", "As", "Ga", "Ga", "Ga", "Ga", "Ga", "Sb", "Sb", "Ga", "Sb", "Ga", "Ga", "Sb", "Ga", "Ga", "As", "Ga", "Ga", "Ga", "As", "As", "Ga", "As", "Re", "Re", "Re", "Re", "Re", "Re", "Re", "Re", "Re", "Re", "Re", "Re", "Re", "Re", "Re", "Re", "Re", "Re", "Re", "Re", "Re", "Re", "Re", "Re", "Re", "Re", "Re", "Re", "Re", "Re", "Re", "Re", "Re", "Re", "Re", "Re", "Re", "Re", "Re", "Re", "Re", "Re", "Re", "Re", "Re", "Re", "Re", "Re", "Re", "Re", "Re", "Re", "Re", "Re", "Re", "Re", "Re", "Re", "Re", "Re"], "cartesian_positions_angstrom": [[-4.749, -3.724, -16.125], [-4.759, -8.45, -16.129], [-7.556, -3.724, -16.134], [-6.162, -6.098, -16.095], [-3.367, -6.093, -16.128], [-7.54, -8.443, -16.105], [-6.148, -10.801, -16.09], [-8.942, -1.358, -16.093], [-6.146, -1.379, -16.076], [-3.364, -1.361, -16.095], [-8.936, -6.078, -16.105], [-8.936, -10.822, -16.104], [-10.338, -8.46, -16.087], [-11.713, -10.808, -16.071], [-1.985, -3.712, -16.047], [-6.148, -4.458, -14.044], [-8.957, -9.247, -14.022], [-10.326, -6.863, -14.01], [-6.107, -9.247, -13.992], [-4.756, -6.883, -13.992], [-7.547, -2.146, -13.963], [-0.573, 0.224, -13.979], [-3.346, 0.208, -13.995], [-3.382, -4.512, -14.001], [-4.741, -2.139, -13.936], [-8.925, -4.497, -13.971], [-1.958, -2.143, -13.917], [-11.703, -9.218, -13.908], [-6.15, 0.215, -13.961], [-7.555, -6.858, -13.93], [-6.168, -3.03, -11.872], [-7.634, -8.559, -11.921], [-3.372, -7.183, -11.829], [-8.224, -1.105, -11.754], [-4.348, -0.768, -11.74], [-6.031, -5.885, -11.746], [-9.13, -6.193, -11.73], [-2.169, -3.822, -11.682], [-6.102, -10.858, -11.619], [-10.26, -10.063, -11.662], [-6.28, -8.736, -9.54], [-4.076, -7.514, -9.411], [-8.482, -7.309, -9.409], [-6.214, -2.862, -9.442], [-4.187, -1.407, -9.303], [-8.283, -1.464, -9.282], [-2.074, -2.684, -9.301], [-10.39, -8.861, -9.234], [-4.16, -6.05, -7.34], [-8.394, -0.05, -7.273], [-4.117, -0.08, -7.252], [-8.335, -5.984, -7.275], [-6.28, -10.254, -7.363], [-6.23, -4.452, -7.362], [-2.092, -4.436, -7.344], [-10.414, -10.424, -7.211], [-8.351, -7.381, -5.22], [-10.439, -8.755, -5.22], [-4.176, -7.381, -5.22], [-6.264, -8.755, -5.22], [-4.176, -1.476, -5.22], [-6.264, -2.85, -5.22], [-8.351, -1.476, -5.22], [-2.088, -2.85, -5.22], [-8.351, -6.008, -3.132], [-10.439, -10.334, -3.132], [-4.176, -6.008, -3.132], [-6.264, -10.334, -3.132], [-4.176, -0.103, -3.132], [-6.264, -4.429, -3.132], [-8.351, -0.103, -3.132], [-2.088, -4.429, -3.132], [-8.351, -7.381, -1.044], [-10.439, -8.755, -1.044], [-4.176, -7.381, -1.044], [-6.264, -8.755, -1.044], [-4.176, -1.476, -1.044], [-6.264, -2.85, -1.044], [-8.351, -1.476, -1.044], [-2.088, -2.85, -1.044], [-8.351, -6.008, 1.044], [-10.439, -10.334, 1.044], [-4.176, -6.008, 1.044], [-6.264, -10.334, 1.044], [-4.176, -0.103, 1.044], [-6.264, -4.429, 1.044], [-8.351, -0.103, 1.044], [-2.088, -4.429, 1.044], [-8.351, -7.381, 3.132], [-10.439, -8.755, 3.132], [-4.176, -7.381, 3.132], [-6.264, -8.755, 3.132], [-4.176, -1.476, 3.132], [-6.264, -2.85, 3.132], [-8.351, -1.476, 3.132], [-2.088, -2.85, 3.132], [-8.351, -6.008, 5.22], [-10.439, -10.334, 5.22], [-4.176, -6.008, 5.22], [-6.264, -10.334, 5.22], [-4.176, -0.103, 5.22], [-6.264, -4.429, 5.22], [-8.351, -0.103, 5.22], [-2.088, -4.429, 5.22], [-8.374, -1.554, 7.26], [-4.15, -7.404, 7.287], [-8.332, -7.343, 7.325], [-4.142, -1.417, 7.313], [-6.193, -2.753, 7.212], [-6.269, -8.724, 7.29], [-10.416, -8.742, 7.316], [-2.123, -2.89, 7.346], [-0.129, -0.156, 9.272], [-6.014, -4.316, 9.252], [-6.362, -10.378, 9.325], [-8.074, -5.943, 9.374], [-10.592, -10.394, 9.358], [-4.09, -6.14, 9.443], [-4.294, -0.125, 9.476], [-1.949, -4.423, 9.522], [-7.498, -6.14, 11.773], [-5.827, -3.537, 11.743], [-4.442, -7.287, 11.832], [-6.136, -9.73, 11.801], [-8.744, -3.416, 11.811], [-11.15, -9.817, 11.818], [-4.397, -1.224, 11.787], [-0.306, -0.577, 11.844], [-3.15, -3.678, 11.833], [-8.709, -8.465, 11.905], [-7.284, -4.367, 13.788], [-4.483, -9.068, 13.887], [-5.867, -11.443, 13.86], [-3.08, -6.682, 13.909], [-11.449, -11.465, 13.862], [-8.659, -11.467, 13.863], [-3.087, -1.972, 13.928], [-5.863, -1.964, 13.916], [-5.886, -6.725, 13.91], [-8.69, -6.78, 13.966], [-8.66, -1.989, 13.986], [-7.284, -9.09, 13.975], [-4.494, -4.386, 13.917], [-1.709, -4.39, 13.922], [-10.038, -9.075, 13.99], [-3.097, -0.408, 16.021], [-4.482, -7.505, 16.017], [-4.486, -2.773, 16.001], [-0.306, -0.417, 16.017], [-5.874, -0.404, 16.023], [-5.872, -9.875, 16.044], [-5.891, -5.137, 16.021], [-7.251, -2.795, 16.031], [-7.27, -7.494, 16.078], [-11.459, -9.875, 16.05], [-10.057, -7.49, 16.101], [-3.099, -5.138, 16.055], [-1.713, -2.786, 16.062], [-8.645, -5.126, 16.035], [-8.66, -9.851, 16.051], [-8.662, -1.988, 18.347], [-3.099, -1.987, 18.356], [-1.701, -4.352, 18.356], [-5.88, -1.986, 18.348], [-4.493, -4.348, 18.359], [-3.105, -6.712, 18.373], [-7.268, -4.352, 18.38], [-5.875, -6.704, 18.343], [-4.492, -9.071, 18.355], [-8.661, -6.71, 18.374], [-7.267, -9.076, 18.364], [-5.881, -11.441, 18.352], [-10.058, -9.073, 18.347], [-8.664, -11.442, 18.367], [-11.449, -11.436, 18.365], [-0.321, -0.411, 20.527], [-3.1, -0.416, 20.512], [-1.714, -2.77, 20.521], [-5.885, -0.418, 20.522], [-4.491, -2.775, 20.528], [-3.101, -5.13, 20.517], [-7.275, -2.769, 20.526], [-5.885, -5.14, 20.524], [-4.506, -7.498, 20.531], [-8.675, -5.129, 20.526], [-7.265, -7.496, 20.522], [-5.882, -9.863, 20.521], [-10.064, -7.501, 20.529], [-8.674, -9.858, 20.521], [-11.456, -9.864, 20.517]]}}, {"contact_face": "(0001)", "contact_strains_percent": [4.3, -2.2], "area_angstrom2": 74.0, "formula": "As18Ga39Re66Sb23", "electron_barrier_eV": 0.02, "hole_barrier_eV": 0.39, "interface_energy_J_per_m2": 1.2, "k_mesh": [4, 4, 1], "largest_force_eV_per_angstrom": 0.09, "relaxation_settled": true, "thickest_mixed_layer_angstrom": 0.0, "contact_atoms": 66, "contact_atoms_over_3.6_angstrom_from_the_semiconductors": 44, "structure_from_the_learned_potential": {"lattice_angstrom": [[4.176, 5.905, 0.0], [-8.351, 5.905, 0.0], [1.87, -2.189, 40.945]], "species": ["Re", "Re", "Re", "Re", "Re", "Re", "Re", "Re", "Re", "Re", "Re", "Re", "Re", "Re", "Re", "Re", "Re", "Re", "Re", "Re", "Re", "Re", "Ga", "Sb", "Ga", "Sb", "Sb", "Ga", "Sb", "As", "As", "As", "Ga", "Ga", "Ga", "Ga", "Ga", "Ga", "Sb", "Sb", "Sb", "As", "Ga", "As", "Ga", "As", "Ga", "Ga", "Sb", "Ga", "Sb", "Ga", "Sb", "As", "Ga", "As", "Ga", "As", "Ga", "Ga", "Sb", "Ga", "Sb", "Ga", "Sb", "As", "Ga", "As", "Ga", "As", "Ga", "Ga", "Sb", "Ga", "Sb", "Ga", "Sb", "As", "As", "As", "Ga", "Ga", "Ga", "Ga", "Ga", "Sb", "Ga", "Sb", "Sb", "Ga", "As", "Ga", "As", "As", "Ga", "Sb", "Ga", "Sb", "Ga", "Sb", "Ga", "Sb", "Re", "Re", "Re", "Re", "Re", "Re", "Re", "Re", "Re", "Re", "Re", "Re", "Re", "Re", "Re", "Re", "Re", "Re", "Re", "Re", "Re", "Re", "Re", "Re", "Re", "Re", "Re", "Re", "Re", "Re", "Re", "Re", "Re", "Re", "Re", "Re", "Re", "Re", "Re", "Re", "Re", "Re", "Re", "Re"], "cartesian_positions_angstrom": [[-5.98, 5.858, -16.136], [-4.055, 3.729, -16.137], [-5.228, 8.598, -16.137], [0.453, 2.151, -16.1], [-3.291, 6.414, -16.085], [-4.454, 11.268, -16.089], [1.228, 4.812, -16.06], [-2.553, 9.107, -16.067], [1.991, 7.502, -16.058], [-1.434, 4.292, -16.043], [-0.674, 6.935, -16.041], [-6.363, 7.441, -14.051], [-4.481, 5.297, -14.021], [-3.741, 7.987, -14.034], [-1.022, 8.553, -14.009], [-5.586, 10.118, -13.975], [0.832, 6.376, -13.962], [-0.675, 1.04, -13.943], [0.077, 3.712, -13.919], [-2.959, 10.668, -13.904], [-2.577, 3.16, -13.884], [-1.832, 5.866, -13.754], [-3.299, 4.631, -11.808], [1.651, 2.981, -11.826], [-4.51, 11.1, -11.78], [-5.868, 5.945, -11.742], [-2.338, 7.837, -11.76], [-0.234, 5.432, -11.693], [1.998, 7.463, -11.665], [-4.041, 4.33, -9.377], [-4.188, 10.402, -9.36], [-0.111, 4.514, -9.315], [-2.071, 9.023, -9.407], [-2.034, 2.937, -9.32], [2.04, 3.249, -9.224], [-4.135, 5.794, -7.34], [-4.158, 11.711, -7.274], [-0.062, 5.848, -7.252], [-6.251, 7.357, -7.342], [-2.109, 7.435, -7.333], [2.096, 7.311, -7.252], [-4.176, 4.429, -5.22], [-2.088, 8.96, -5.22], [-4.176, 10.334, -5.22], [2.088, 3.055, -5.22], [0.0, 4.429, -5.22], [-2.088, 3.055, -5.22], [-4.176, 5.803, -3.132], [-2.088, 7.381, -3.132], [-4.176, 11.708, -3.132], [-6.264, 7.381, -3.132], [0.0, 5.803, -3.132], [2.088, 7.381, -3.132], [-4.176, 4.429, -1.044], [-2.088, 8.96, -1.044], [-4.176, 10.334, -1.044], [2.088, 3.055, -1.044], [0.0, 4.429, -1.044], [-2.088, 3.055, -1.044], [-4.176, 5.803, 1.044], [-2.088, 7.381, 1.044], [-4.176, 11.708, 1.044], [-6.264, 7.381, 1.044], [0.0, 5.803, 1.044], [2.088, 7.381, 1.044], [-4.176, 4.429, 3.132], [-2.088, 8.96, 3.132], [-4.176, 10.334, 3.132], [2.088, 3.055, 3.132], [0.0, 4.429, 3.132], [-2.088, 3.055, 3.132], [-4.176, 5.803, 5.22], [-2.088, 7.381, 5.22], [-4.176, 11.708, 5.22], [-6.264, 7.381, 5.22], [0.0, 5.803, 5.22], [2.088, 7.381, 5.22], [-0.002, 4.412, 7.297], [-4.176, 4.411, 7.298], [-4.177, 10.35, 7.338], [-6.264, 8.981, 7.284], [-2.095, 8.97, 7.29], [-2.081, 3.016, 7.338], [-4.249, 5.853, 9.308], [0.01, 5.789, 9.35], [-2.083, 7.308, 9.32], [-4.136, 11.704, 9.458], [-6.293, 7.442, 9.4], [2.091, 7.343, 9.47], [-2.158, 3.277, 11.315], [-4.302, 4.538, 11.382], [-2.022, 8.838, 11.391], [-0.011, 4.48, 11.445], [-4.045, 10.207, 11.478], [-6.255, 8.988, 11.505], [-2.171, 7.469, 13.73], [-4.402, 5.481, 13.742], [2.478, 5.983, 13.799], [-0.297, 5.175, 13.858], [-6.505, 7.75, 13.84], [-3.35, 10.509, 13.89], [-2.549, 3.038, 13.923], [-6.006, 5.845, 15.823], [-2.577, 9.062, 15.96], [1.216, 4.805, 15.987], [-0.702, 6.943, 16.005], [-4.124, 3.732, 16.015], [-1.41, 4.245, 16.059], [-3.348, 6.413, 16.042], [-5.204, 8.618, 16.053], [-4.497, 11.262, 16.092], [0.421, 2.134, 16.095], [1.983, 7.45, 16.107], [-6.379, 7.424, 18.096], [-1.848, 5.854, 18.129], [-1.081, 8.518, 18.132], [-4.523, 5.31, 18.129], [-2.949, 10.663, 18.154], [-3.724, 7.974, 18.149], [-2.615, 3.168, 18.183], [0.807, 6.351, 18.175], [2.704, 4.22, 18.165], [0.061, 3.686, 18.191], [-0.703, 1.0, 18.219], [-6.01, 5.856, 20.42], [-2.593, 9.074, 20.401], [-3.349, 6.38, 20.402], [0.464, 2.087, 20.399], [-4.479, 11.198, 20.408], [-5.251, 8.526, 20.388], [-1.451, 4.25, 20.411], [1.958, 7.458, 20.427], [1.217, 4.781, 20.44], [-4.119, 3.711, 20.399], [-0.695, 6.926, 20.412], [-2.982, 10.665, 22.612], [-3.749, 7.993, 22.587], [-4.504, 5.294, 22.597], [-0.682, 0.996, 22.597], [2.717, 4.221, 22.625], [-6.398, 7.456, 22.622], [-2.596, 3.152, 22.604], [0.815, 6.357, 22.623], [0.065, 3.67, 22.588], [-1.089, 8.507, 22.585], [-1.838, 5.825, 22.612]]}, "structure_relaxed_in_r2scan": {"lattice_angstrom": [[4.176, 5.905, 0.0], [-8.351, 5.905, 0.0], [1.872, -2.18, 40.967]], "species": ["Re", "Re", "Re", "Re", "Re", "Re", "Re", "Re", "Re", "Re", "Re", "Re", "Re", "Re", "Re", "Re", "Re", "Re", "Re", "Re", "Re", "Re", "Ga", "Sb", "Ga", "Sb", "Sb", "Ga", "Sb", "As", "As", "As", "Ga", "Ga", "Ga", "Ga", "Ga", "Ga", "Sb", "Sb", "Sb", "As", "Ga", "As", "Ga", "As", "Ga", "Ga", "Sb", "Ga", "Sb", "Ga", "Sb", "As", "Ga", "As", "Ga", "As", "Ga", "Ga", "Sb", "Ga", "Sb", "Ga", "Sb", "As", "Ga", "As", "Ga", "As", "Ga", "Ga", "Sb", "Ga", "Sb", "Ga", "Sb", "As", "As", "As", "Ga", "Ga", "Ga", "Ga", "Ga", "Sb", "Ga", "Sb", "Sb", "Ga", "As", "Ga", "As", "As", "Ga", "Sb", "Ga", "Sb", "Ga", "Sb", "Ga", "Sb", "Re", "Re", "Re", "Re", "Re", "Re", "Re", "Re", "Re", "Re", "Re", "Re", "Re", "Re", "Re", "Re", "Re", "Re", "Re", "Re", "Re", "Re", "Re", "Re", "Re", "Re", "Re", "Re", "Re", "Re", "Re", "Re", "Re", "Re", "Re", "Re", "Re", "Re", "Re", "Re", "Re", "Re", "Re", "Re"], "cartesian_positions_angstrom": [[-5.995, 5.907, -16.117], [-4.068, 3.76, -16.128], [-5.24, 8.628, -16.135], [0.449, 2.177, -16.105], [-3.307, 6.456, -16.094], [-4.47, 11.287, -16.107], [1.209, 4.843, -16.083], [-2.549, 9.135, -16.065], [1.988, 7.519, -16.067], [-1.458, 4.311, -16.025], [-0.689, 6.972, -16.04], [-6.363, 7.487, -14.05], [-4.504, 5.325, -14.045], [-3.742, 8.033, -14.036], [-1.034, 8.555, -13.963], [-5.598, 10.155, -13.983], [0.835, 6.396, -13.999], [-0.702, 1.058, -13.981], [0.072, 3.748, -13.952], [-2.991, 10.718, -13.952], [-2.616, 3.152, -13.89], [-1.861, 5.909, -13.808], [-3.329, 4.639, -11.842], [1.634, 3.024, -11.825], [-4.522, 11.139, -11.786], [-5.911, 5.939, -11.752], [-2.412, 7.783, -11.741], [-0.245, 5.392, -11.739], [1.992, 7.46, -11.637], [-3.991, 4.317, -9.395], [-4.188, 10.387, -9.373], [-0.109, 4.537, -9.309], [-2.032, 9.042, -9.42], [-1.991, 2.908, -9.287], [2.026, 3.25, -9.226], [-4.126, 5.784, -7.35], [-4.142, 11.69, -7.275], [-0.065, 5.852, -7.238], [-6.248, 7.355, -7.34], [-2.105, 7.443, -7.333], [2.11, 7.288, -7.224], [-4.176, 4.429, -5.22], [-2.088, 8.96, -5.22], [-4.176, 10.334, -5.22], [2.088, 3.055, -5.22], [0.0, 4.429, -5.22], [-2.088, 3.055, -5.22], [-4.176, 5.803, -3.132], [-2.088, 7.381, -3.132], [-4.176, 11.708, -3.132], [-6.264, 7.381, -3.132], [0.0, 5.803, -3.132], [2.088, 7.381, -3.132], [-4.176, 4.429, -1.044], [-2.088, 8.96, -1.044], [-4.176, 10.334, -1.044], [2.088, 3.055, -1.044], [0.0, 4.429, -1.044], [-2.088, 3.055, -1.044], [-4.176, 5.803, 1.044], [-2.088, 7.381, 1.044], [-4.176, 11.708, 1.044], [-6.264, 7.381, 1.044], [0.0, 5.803, 1.044], [2.088, 7.381, 1.044], [-4.176, 4.429, 3.132], [-2.088, 8.96, 3.132], [-4.176, 10.334, 3.132], [2.088, 3.055, 3.132], [0.0, 4.429, 3.132], [-2.088, 3.055, 3.132], [-4.176, 5.803, 5.22], [-2.088, 7.381, 5.22], [-4.176, 11.708, 5.22], [-6.264, 7.381, 5.22], [0.0, 5.803, 5.22], [2.088, 7.381, 5.22], [0.007, 4.407, 7.274], [-4.178, 4.407, 7.277], [-4.169, 10.359, 7.33], [-6.258, 8.98, 7.294], [-2.098, 8.964, 7.297], [-2.078, 3.017, 7.342], [-4.248, 5.846, 9.284], [0.028, 5.762, 9.336], [-2.067, 7.279, 9.296], [-4.119, 11.704, 9.455], [-6.276, 7.454, 9.404], [2.095, 7.337, 9.452], [-2.165, 3.259, 11.309], [-4.297, 4.547, 11.364], [-1.996, 8.814, 11.355], [-0.016, 4.474, 11.451], [-3.994, 10.219, 11.478], [-6.209, 9.032, 11.507], [-2.18, 7.49, 13.727], [-4.392, 5.403, 13.796], [2.446, 5.95, 13.808], [-0.327, 5.184, 13.88], [-6.591, 7.725, 13.808], [-3.308, 10.564, 13.909], [-2.579, 3.039, 13.892], [-6.003, 5.866, 15.88], [-2.602, 9.053, 15.975], [1.192, 4.812, 16.022], [-0.712, 6.936, 16.035], [-4.115, 3.717, 16.043], [-1.438, 4.249, 16.058], [-3.356, 6.418, 16.07], [-5.212, 8.595, 16.015], [-4.519, 11.257, 16.093], [0.423, 2.139, 16.095], [2.004, 7.459, 16.097], [-6.399, 7.438, 18.085], [-1.854, 5.844, 18.143], [-1.098, 8.506, 18.146], [-4.534, 5.31, 18.138], [-2.966, 10.667, 18.129], [-3.732, 7.98, 18.148], [-2.63, 3.168, 18.158], [0.804, 6.353, 18.163], [2.69, 4.212, 18.142], [0.04, 3.682, 18.197], [-0.723, 0.978, 18.236], [-6.009, 5.904, 20.446], [-2.589, 9.123, 20.432], [-3.345, 6.427, 20.414], [0.468, 2.137, 20.42], [-4.474, 11.242, 20.421], [-5.255, 8.57, 20.435], [-1.445, 4.278, 20.444], [1.966, 7.506, 20.466], [1.22, 4.826, 20.448], [-4.1, 3.744, 20.417], [-0.686, 6.955, 20.429], [-3.002, 10.653, 22.608], [-3.766, 7.971, 22.558], [-4.531, 5.285, 22.581], [-0.715, 0.985, 22.575], [2.699, 4.214, 22.614], [-6.434, 7.454, 22.631], [-2.627, 3.144, 22.62], [0.785, 6.35, 22.609], [0.046, 3.67, 22.588], [-1.111, 8.501, 22.574], [-1.866, 5.824, 22.613]]}}, {"contact_face": "(10-10)", "contact_strains_percent": [3.0, -2.7], "area_angstrom2": 98.6, "formula": "As26Ga49Re95Sb24", "electron_barrier_eV": 0.04, "hole_barrier_eV": 0.38, "interface_energy_J_per_m2": 1.57, "k_mesh": [4, 2, 1], "largest_force_eV_per_angstrom": 0.211, "relaxation_settled": true, "thickest_mixed_layer_angstrom": 0.2, "contact_atoms": 95, "contact_atoms_over_3.6_angstrom_from_the_semiconductors": 62, "structure_from_the_learned_potential": {"lattice_angstrom": [[4.176, 5.905, 0.0], [-12.527, 5.905, 0.0], [-2.616, 3.532, 39.728]], "species": ["Re", "Re", "Re", "Re", "Re", "Re", "Re", "Re", "Re", "Re", "Re", "Re", "Re", "Re", "Re", "Re", "Re", "Re", "Re", "Re", "Re", "Re", "Re", "Re", "Re", "Re", "Re", "Re", "Re", "Re", "Re", "Re", "Ga", "Sb", "As", "Ga", "Sb", "Ga", "Ga", "Sb", "Sb", "As", "As", "Ga", "As", "As", "Ga", "Ga", "Ga", "Ga", "Ga", "Ga", "Ga", "Sb", "Sb", "Sb", "Sb", "As", "Ga", "As", "Ga", "As", "Ga", "As", "Ga", "Ga", "Sb", "Ga", "Sb", "Ga", "Sb", "Ga", "Sb", "As", "Ga", "As", "Ga", "As", "Ga", "As", "Ga", "Ga", "Sb", "Ga", "Sb", "Ga", "Sb", "Ga", "Sb", "As", "Ga", "As", "Ga", "As", "Ga", "As", "Ga", "Ga", "Sb", "Ga", "Sb", "Ga", "Sb", "Ga", "Sb", "As", "As", "As", "As", "Ga", "Ga", "Ga", "Ga", "Ga", "Ga", "Ga", "Sb", "Sb", "Ga", "Sb", "Sb", "As", "Ga", "As", "As", "Ga", "Ga", "Ga", "As", "As", "Re", "Re", "Re", "Re", "Re", "Re", "Ga", "Re", "Re", "Re", "Re", "Re", "Re", "Re", "Re", "Re", "Re", "Re", "Re", "Re", "Re", "Re", "Re", "Re", "Re", "Re", "Re", "Re", "Re", "Re", "Re", "Re", "Re", "Re", "Re", "Re", "Re", "Re", "Re", "Re", "Re", "Re", "Re", "Re", "Re", "Re", "Re", "Re", "Re", "Re", "Re", "Re", "Re", "Re", "Re", "Re", "Re", "Re", "Re", "Re", "Re", "Re", "Re", "Re"], "cartesian_positions_angstrom": [[-0.022, 3.07, -16.783], [-7.353, 10.467, -16.786], [-9.966, 9.729, -16.773], [-8.897, 5.282, -16.769], [-6.294, 6.04, -16.768], [-1.096, 7.504, -16.756], [-2.649, 2.326, -16.747], [-3.698, 6.78, -16.736], [-8.144, 7.891, -16.044], [-1.872, 4.936, -15.981], [-4.473, 4.187, -15.985], [0.757, 5.697, -15.974], [-10.73, 7.123, -15.979], [3.359, 6.384, -15.962], [-5.523, 8.623, -15.973], [-2.916, 9.308, -15.94], [-1.275, 2.695, -14.443], [1.31, 3.391, -14.413], [-7.607, 5.681, -14.425], [-6.102, 10.836, -14.432], [0.202, 7.869, -14.411], [-5.011, 6.423, -14.407], [-8.662, 10.092, -14.395], [-2.368, 7.126, -14.352], [-0.518, 5.187, -13.76], [-6.889, 8.31, -13.748], [-5.785, 3.926, -13.699], [-12.042, 6.81, -13.644], [-3.149, 4.481, -13.611], [-9.379, 7.47, -13.626], [2.046, 6.007, -13.52], [-4.287, 9.09, -13.525], [-8.742, 5.306, -12.006], [-2.417, 2.304, -11.979], [-1.963, 5.848, -11.863], [-8.665, 10.929, -11.84], [-2.454, 8.416, -11.674], [-4.705, 5.125, -11.606], [0.728, 5.202, -11.507], [-5.64, 7.612, -11.543], [-10.72, 7.156, -11.33], [-8.358, 10.195, -9.5], [-8.353, 4.666, -9.426], [-2.091, 3.108, -9.455], [0.108, 4.362, -9.303], [-4.213, 4.42, -9.267], [-6.135, 9.065, -9.356], [-10.409, 8.836, -9.271], [-2.185, 9.135, -9.142], [-8.376, 11.641, -7.378], [0.043, 5.827, -7.287], [-4.21, 5.83, -7.264], [-8.334, 5.845, -7.271], [-2.052, 1.491, -7.383], [-6.261, 7.43, -7.324], [-2.098, 7.336, -7.295], [-10.466, 7.295, -7.221], [-8.351, 4.429, -5.22], [-6.264, 8.96, -5.22], [-4.176, 4.429, -5.22], [-6.264, 3.055, -5.22], [-8.351, 10.334, -5.22], [2.088, 3.055, -5.22], [0.0, 4.429, -5.22], [-2.088, 3.055, -5.22], [-8.351, 5.803, -3.132], [-6.264, 7.381, -3.132], [-4.176, 5.803, -3.132], [-2.088, 7.381, -3.132], [-8.351, 11.708, -3.132], [-10.439, 7.381, -3.132], [0.0, 5.803, -3.132], [-2.088, 1.476, -3.132], [-8.351, 4.429, -1.044], [-6.264, 8.96, -1.044], [-4.176, 4.429, -1.044], [-6.264, 3.055, -1.044], [-8.351, 10.334, -1.044], [2.088, 3.055, -1.044], [0.0, 4.429, -1.044], [-2.088, 3.055, -1.044], [-8.351, 5.803, 1.044], [-6.264, 7.381, 1.044], [-4.176, 5.803, 1.044], [-2.088, 7.381, 1.044], [-8.351, 11.708, 1.044], [-10.439, 7.381, 1.044], [0.0, 5.803, 1.044], [-2.088, 1.476, 1.044], [-8.351, 4.429, 3.132], [-6.264, 8.96, 3.132], [-4.176, 4.429, 3.132], [-6.264, 3.055, 3.132], [-8.351, 10.334, 3.132], [2.088, 3.055, 3.132], [0.0, 4.429, 3.132], [-2.088, 3.055, 3.132], [-8.351, 5.803, 5.22], [-6.264, 7.381, 5.22], [-4.176, 5.803, 5.22], [-2.088, 7.381, 5.22], [-8.351, 11.708, 5.22], [-10.439, 7.381, 5.22], [0.0, 5.803, 5.22], [-2.088, 1.476, 5.22], [-8.365, 4.313, 7.189], [-4.117, 4.444, 7.283], [-8.4, 10.295, 7.3], [-0.033, 4.507, 7.393], [2.006, 3.129, 7.264], [-2.026, 8.971, 7.297], [-2.064, 3.064, 7.313], [-6.306, 8.895, 7.352], [-8.438, 5.663, 9.2], [-4.032, 5.948, 9.241], [-8.399, 11.728, 9.304], [-10.455, 7.301, 9.242], [-6.299, 7.212, 9.394], [0.06, 5.909, 9.516], [-2.051, 1.627, 9.512], [-1.996, 7.605, 9.519], [-4.636, 10.166, 11.239], [-3.398, 2.743, 11.524], [-3.679, 5.167, 11.641], [-8.125, 10.947, 11.693], [-11.088, 7.451, 11.788], [-2.656, 8.803, 11.866], [-5.737, 7.942, 11.896], [0.322, 5.152, 12.012], [-8.422, 7.324, 12.089], [-6.248, 10.274, 13.274], [-7.847, 5.2, 13.394], [-2.657, 6.687, 13.405], [-8.943, 9.44, 13.441], [-5.249, 5.844, 13.46], [0.028, 7.28, 13.467], [-1.587, 2.141, 13.488], [0.853, 3.126, 13.53], [-12.335, 6.206, 14.078], [-3.419, 4.004, 14.168], [1.81, 5.498, 14.22], [-7.064, 7.725, 14.216], [-9.769, 6.973, 14.219], [-4.439, 8.445, 14.239], [-0.943, 4.843, 14.266], [-6.006, 3.302, 14.26], [-7.609, 9.971, 15.697], [-9.172, 4.786, 15.711], [-3.955, 6.212, 15.738], [-10.218, 9.199, 15.767], [-1.362, 6.99, 15.797], [-6.562, 5.507, 15.807], [-2.951, 1.817, 15.827], [-0.283, 2.505, 15.826], [-8.395, 7.36, 16.542], [0.474, 5.138, 16.553], [-3.178, 8.842, 16.571], [-4.727, 3.683, 16.577], [3.106, 5.876, 16.552], [-5.774, 8.101, 16.572], [-11.015, 6.583, 16.569], [-2.139, 4.372, 16.598], [-5.269, 5.888, 18.173], [-7.884, 5.144, 18.154], [-2.656, 6.609, 18.166], [1.0, 2.923, 18.157], [-6.302, 10.29, 18.152], [-1.613, 2.176, 18.185], [-8.91, 9.568, 18.14], [-0.048, 7.346, 18.174], [-7.098, 7.72, 18.973], [-9.702, 6.98, 18.973], [-4.482, 8.457, 18.981], [-0.827, 4.765, 18.97], [-12.302, 6.232, 18.961], [-3.443, 4.033, 18.98], [1.786, 5.497, 18.96], [-6.054, 3.299, 18.981], [-6.576, 5.509, 20.56], [-9.183, 4.764, 20.554], [-3.965, 6.245, 20.556], [-0.302, 2.548, 20.544], [-7.607, 9.932, 20.549], [-2.918, 1.807, 20.55], [-10.22, 9.197, 20.542], [-1.355, 6.985, 20.548], [-8.404, 7.356, 21.373], [-11.003, 6.612, 21.36], [-5.789, 8.087, 21.359], [-2.136, 4.398, 21.354], [3.093, 5.869, 21.347], [-4.741, 3.664, 21.362], [0.474, 5.128, 21.345], [-3.174, 8.826, 21.365]]}, "structure_relaxed_in_r2scan": {"lattice_angstrom": [[4.176, 5.905, 0.0], [-12.527, 5.905, 0.0], [-2.595, 3.489, 39.773]], "species": ["Re", "Re", "Re", "Re", "Re", "Re", "Re", "Re", "Re", "Re", "Re", "Re", "Re", "Re", "Re", "Re", "Re", "Re", "Re", "Re", "Re", "Re", "Re", "Re", "Re", "Re", "Re", "Re", "Re", "Re", "Re", "Re", "Ga", "Sb", "As", "Ga", "Sb", "Ga", "Ga", "Sb", "Sb", "As", "As", "Ga", "As", "As", "Ga", "Ga", "Ga", "Ga", "Ga", "Ga", "Ga", "Sb", "Sb", "Sb", "Sb", "As", "Ga", "As", "Ga", "As", "Ga", "As", "Ga", "Ga", "Sb", "Ga", "Sb", "Ga", "Sb", "Ga", "Sb", "As", "Ga", "As", "Ga", "As", "Ga", "As", "Ga", "Ga", "Sb", "Ga", "Sb", "Ga", "Sb", "Ga", "Sb", "As", "Ga", "As", "Ga", "As", "Ga", "As", "Ga", "Ga", "Sb", "Ga", "Sb", "Ga", "Sb", "Ga", "Sb", "As", "As", "As", "As", "Ga", "Ga", "Ga", "Ga", "Ga", "Ga", "Ga", "Sb", "Sb", "Ga", "Sb", "Sb", "As", "Ga", "As", "As", "Ga", "Ga", "Ga", "As", "As", "Re", "Re", "Re", "Re", "Re", "Re", "Ga", "Re", "Re", "Re", "Re", "Re", "Re", "Re", "Re", "Re", "Re", "Re", "Re", "Re", "Re", "Re", "Re", "Re", "Re", "Re", "Re", "Re", "Re", "Re", "Re", "Re", "Re", "Re", "Re", "Re", "Re", "Re", "Re", "Re", "Re", "Re", "Re", "Re", "Re", "Re", "Re", "Re", "Re", "Re", "Re", "Re", "Re", "Re", "Re", "Re", "Re", "Re", "Re", "Re", "Re", "Re", "Re", "Re"], "cartesian_positions_angstrom": [[-0.059, 3.097, -16.818], [-7.37, 10.517, -16.823], [-9.992, 9.754, -16.827], [-8.918, 5.352, -16.793], [-6.333, 6.076, -16.789], [-1.128, 7.56, -16.794], [-2.681, 2.384, -16.787], [-3.727, 6.806, -16.767], [-8.17, 7.988, -16.091], [-1.898, 5.005, -15.991], [-4.494, 4.228, -15.976], [0.727, 5.751, -15.994], [-10.749, 7.162, -15.952], [3.335, 6.4, -15.974], [-5.546, 8.684, -15.956], [-2.937, 9.334, -15.95], [-1.278, 2.722, -14.488], [1.306, 3.46, -14.491], [-7.636, 5.755, -14.453], [-6.109, 10.864, -14.461], [0.183, 7.914, -14.448], [-5.014, 6.485, -14.444], [-8.652, 10.111, -14.416], [-2.385, 7.165, -14.353], [-0.524, 5.196, -13.755], [-6.932, 8.306, -13.724], [-5.846, 4.049, -13.697], [-12.081, 6.904, -13.629], [-3.167, 4.486, -13.636], [-9.451, 7.528, -13.622], [1.994, 6.077, -13.56], [-4.308, 9.134, -13.566], [-8.713, 5.295, -11.996], [-2.426, 2.378, -12.009], [-2.007, 5.854, -11.866], [-8.761, 10.969, -11.873], [-2.442, 8.458, -11.69], [-4.694, 5.159, -11.609], [0.782, 5.219, -11.516], [-5.622, 7.662, -11.538], [-10.686, 6.996, -11.27], [-8.373, 10.193, -9.504], [-8.329, 4.679, -9.387], [-2.09, 3.145, -9.45], [0.133, 4.355, -9.32], [-4.224, 4.432, -9.26], [-6.133, 9.079, -9.368], [-10.395, 8.788, -9.31], [-2.181, 9.122, -9.142], [-8.381, 11.616, -7.386], [0.057, 5.815, -7.291], [-4.208, 5.834, -7.25], [-8.329, 5.866, -7.239], [-2.045, 1.492, -7.386], [-6.252, 7.442, -7.316], [-2.088, 7.324, -7.291], [-10.475, 7.297, -7.219], [-8.351, 4.429, -5.22], [-6.264, 8.96, -5.22], [-4.176, 4.429, -5.22], [-6.264, 3.055, -5.22], [-8.351, 10.334, -5.22], [2.088, 3.055, -5.22], [0.0, 4.429, -5.22], [-2.088, 3.055, -5.22], [-8.351, 5.803, -3.132], [-6.264, 7.381, -3.132], [-4.176, 5.803, -3.132], [-2.088, 7.381, -3.132], [-8.351, 11.708, -3.132], [-10.439, 7.381, -3.132], [0.0, 5.803, -3.132], [-2.088, 1.476, -3.132], [-8.351, 4.429, -1.044], [-6.264, 8.96, -1.044], [-4.176, 4.429, -1.044], [-6.264, 3.055, -1.044], [-8.351, 10.334, -1.044], [2.088, 3.055, -1.044], [0.0, 4.429, -1.044], [-2.088, 3.055, -1.044], [-8.351, 5.803, 1.044], [-6.264, 7.381, 1.044], [-4.176, 5.803, 1.044], [-2.088, 7.381, 1.044], [-8.351, 11.708, 1.044], [-10.439, 7.381, 1.044], [0.0, 5.803, 1.044], [-2.088, 1.476, 1.044], [-8.351, 4.429, 3.132], [-6.264, 8.96, 3.132], [-4.176, 4.429, 3.132], [-6.264, 3.055, 3.132], [-8.351, 10.334, 3.132], [2.088, 3.055, 3.132], [0.0, 4.429, 3.132], [-2.088, 3.055, 3.132], [-8.351, 5.803, 5.22], [-6.264, 7.381, 5.22], [-4.176, 5.803, 5.22], [-2.088, 7.381, 5.22], [-8.351, 11.708, 5.22], [-10.439, 7.381, 5.22], [0.0, 5.803, 5.22], [-2.088, 1.476, 5.22], [-8.364, 4.33, 7.193], [-4.113, 4.436, 7.26], [-8.398, 10.282, 7.279], [-0.04, 4.503, 7.353], [1.999, 3.122, 7.265], [-2.032, 8.978, 7.297], [-2.066, 3.05, 7.31], [-6.296, 8.9, 7.353], [-8.441, 5.699, 9.197], [-3.999, 5.933, 9.227], [-8.399, 11.705, 9.292], [-10.474, 7.322, 9.251], [-6.271, 7.208, 9.399], [0.072, 5.905, 9.485], [-2.028, 1.634, 9.504], [-1.982, 7.621, 9.519], [-4.691, 10.181, 11.242], [-3.365, 2.733, 11.553], [-3.611, 5.178, 11.659], [-8.145, 10.966, 11.727], [-11.074, 7.495, 11.788], [-2.681, 8.836, 11.826], [-5.664, 7.883, 11.878], [0.307, 5.179, 12.026], [-8.416, 7.274, 12.061], [-6.27, 10.229, 13.299], [-7.841, 5.157, 13.43], [-2.653, 6.767, 13.436], [-8.942, 9.41, 13.453], [-5.245, 5.839, 13.456], [0.054, 7.26, 13.472], [-1.577, 2.161, 13.488], [0.867, 3.171, 13.51], [-12.325, 6.213, 14.112], [-3.416, 4.02, 14.194], [1.812, 5.516, 14.259], [-7.057, 7.735, 14.2], [-9.738, 6.923, 14.23], [-4.445, 8.456, 14.276], [-0.932, 4.813, 14.3], [-6.003, 3.271, 14.266], [-7.618, 9.981, 15.698], [-9.172, 4.79, 15.716], [-3.946, 6.199, 15.74], [-10.222, 9.179, 15.78], [-1.347, 6.999, 15.825], [-6.567, 5.479, 15.836], [-2.942, 1.864, 15.822], [-0.293, 2.489, 15.82], [-8.398, 7.368, 16.559], [0.479, 5.119, 16.563], [-3.176, 8.814, 16.598], [-4.731, 3.686, 16.602], [3.107, 5.821, 16.586], [-5.782, 8.063, 16.58], [-11.022, 6.629, 16.607], [-2.143, 4.439, 16.64], [-5.264, 5.927, 18.176], [-7.885, 5.156, 18.165], [-2.666, 6.612, 18.174], [1.009, 2.943, 18.171], [-6.302, 10.25, 18.141], [-1.601, 2.194, 18.187], [-8.915, 9.566, 18.151], [-0.049, 7.33, 18.173], [-7.106, 7.706, 19.0], [-9.7, 6.928, 18.992], [-4.492, 8.512, 19.005], [-0.822, 4.75, 18.999], [-12.301, 6.236, 18.983], [-3.438, 3.985, 18.995], [1.778, 5.548, 18.987], [-6.048, 3.316, 18.999], [-6.589, 5.491, 20.576], [-9.185, 4.769, 20.588], [-3.97, 6.227, 20.575], [-0.293, 2.509, 20.565], [-7.6, 9.951, 20.574], [-2.915, 1.822, 20.574], [-10.22, 9.2, 20.558], [-1.358, 7.015, 20.558], [-8.406, 7.408, 21.415], [-10.998, 6.644, 21.411], [-5.784, 8.064, 21.398], [-2.128, 4.419, 21.399], [3.107, 5.846, 21.378], [-4.751, 3.712, 21.393], [0.47, 5.126, 21.376], [-3.171, 8.792, 21.405]]}}, {"contact_face": "(0001)", "contact_strains_percent": [4.3, -2.2], "area_angstrom2": 74.0, "formula": "As21Ga40Re66Sb18", "electron_barrier_eV": -0.06, "hole_barrier_eV": 0.47, "interface_energy_J_per_m2": 1.42, "k_mesh": [4, 4, 1], "largest_force_eV_per_angstrom": 0.072, "relaxation_settled": true, "thickest_mixed_layer_angstrom": 0.0, "contact_atoms": 66, "contact_atoms_over_3.6_angstrom_from_the_semiconductors": 44, "structure_from_the_learned_potential": {"lattice_angstrom": [[4.176, 5.905, 0.0], [-8.351, 5.905, 0.0], [-3.196, 1.906, 40.503]], "species": ["Re", "Re", "Re", "Re", "Re", "Re", "Re", "Re", "Re", "Re", "Re", "Re", "Re", "Re", "Re", "Re", "Re", "Re", "Re", "Re", "Re", "Re", "Ga", "Ga", "As", "As", "As", "Ga", "Ga", "Ga", "Sb", "Ga", "Ga", "Sb", "Sb", "As", "As", "As", "Ga", "Ga", "Ga", "Ga", "Ga", "Ga", "Sb", "Sb", "Sb", "As", "Ga", "As", "Ga", "As", "Ga", "Ga", "Sb", "Ga", "Sb", "Ga", "Sb", "As", "Ga", "As", "Ga", "As", "Ga", "Ga", "Sb", "Ga", "Sb", "Ga", "Sb", "As", "Ga", "As", "Ga", "As", "Ga", "Ga", "Sb", "Ga", "Sb", "Ga", "Sb", "As", "As", "As", "Ga", "Ga", "Ga", "Sb", "Ga", "Ga", "Ga", "Sb", "Sb", "As", "Ga", "As", "Ga", "Ga", "As", "Re", "Re", "Re", "Re", "Re", "Re", "Re", "Re", "Re", "Re", "Re", "Re", "Re", "Re", "Re", "Re", "Re", "Re", "Re", "Re", "Re", "Re", "Re", "Re", "Re", "Re", "Re", "Re", "Re", "Re", "Re", "Re", "Re", "Re", "Re", "Re", "Re", "Re", "Re", "Re", "Re", "Re", "Re", "Re"], "cartesian_positions_angstrom": [[-4.788, 7.059, -18.063], [0.117, 7.601, -18.028], [0.842, 2.244, -18.04], [-2.498, 8.685, -18.017], [2.798, 6.493, -17.992], [-2.106, 5.973, -18.004], [-5.152, 9.791, -17.994], [-1.745, 3.313, -17.968], [-4.406, 4.412, -17.97], [-7.052, 5.449, -17.94], [0.52, 4.917, -17.896], [-5.884, 8.311, -16.028], [1.717, 7.669, -15.983], [-3.184, 7.191, -15.946], [0.223, 0.746, -15.859], [-0.879, 8.861, -15.894], [-3.532, 9.875, -15.827], [-5.429, 5.672, -15.799], [-2.802, 4.546, -15.816], [-0.546, 6.183, -15.771], [-0.174, 3.437, -15.724], [2.18, 5.095, -15.606], [-4.525, 7.994, -13.918], [1.151, 2.077, -13.852], [-4.37, 11.108, -13.805], [-4.427, 4.448, -13.807], [0.423, 5.017, -13.781], [-1.801, 7.757, -13.838], [-1.947, 3.098, -13.802], [-4.253, 5.6, -11.532], [2.082, 7.606, -11.552], [-4.213, 11.853, -11.433], [0.119, 5.834, -11.417], [-6.198, 7.423, -11.46], [-2.122, 7.169, -11.379], [-4.172, 10.365, -9.422], [0.055, 4.443, -9.374], [-4.219, 4.385, -9.373], [-2.116, 8.939, -9.39], [-2.074, 3.12, -9.376], [-6.234, 9.002, -9.354], [-4.188, 5.788, -7.289], [-4.177, 11.71, -7.294], [0.019, 5.823, -7.281], [2.103, 7.399, -7.327], [-6.259, 7.37, -7.311], [-2.102, 7.358, -7.308], [-4.176, 4.429, -5.22], [-2.088, 8.96, -5.22], [-4.176, 10.334, -5.22], [2.088, 3.055, -5.22], [0.0, 4.429, -5.22], [-2.088, 3.055, -5.22], [-4.176, 5.803, -3.132], [-2.088, 7.381, -3.132], [-4.176, 11.708, -3.132], [-6.264, 7.381, -3.132], [0.0, 5.803, -3.132], [2.088, 7.381, -3.132], [-4.176, 4.429, -1.044], [-2.088, 8.96, -1.044], [-4.176, 10.334, -1.044], [2.088, 3.055, -1.044], [0.0, 4.429, -1.044], [-2.088, 3.055, -1.044], [-4.176, 5.803, 1.044], [-2.088, 7.381, 1.044], [-4.176, 11.708, 1.044], [-6.264, 7.381, 1.044], [0.0, 5.803, 1.044], [2.088, 7.381, 1.044], [-4.176, 4.429, 3.132], [-2.088, 8.96, 3.132], [-4.176, 10.334, 3.132], [2.088, 3.055, 3.132], [0.0, 4.429, 3.132], [-2.088, 3.055, 3.132], [-4.176, 5.803, 5.22], [-2.088, 7.381, 5.22], [-4.176, 11.708, 5.22], [-6.264, 7.381, 5.22], [0.0, 5.803, 5.22], [2.088, 7.381, 5.22], [-0.048, 4.341, 7.278], [-4.187, 10.356, 7.318], [-4.141, 4.473, 7.339], [-2.057, 9.068, 7.22], [-6.268, 8.982, 7.277], [-2.139, 2.979, 7.358], [-1.954, 7.457, 9.247], [-0.052, 5.624, 9.362], [-4.069, 5.959, 9.348], [-4.126, 11.704, 9.411], [-6.242, 7.418, 9.375], [2.009, 7.252, 9.48], [-0.388, 4.404, 11.62], [-1.805, 8.398, 11.643], [-4.066, 10.771, 11.69], [1.024, 8.116, 11.711], [-6.655, 8.362, 11.723], [-3.57, 5.482, 11.746], [-2.24, 4.106, 13.414], [2.644, 4.672, 13.566], [-7.57, 6.363, 13.602], [-3.034, 9.513, 13.617], [0.052, 5.849, 13.623], [-2.694, 6.855, 13.678], [-5.018, 5.227, 13.708], [0.361, 3.106, 13.728], [-0.379, 8.457, 13.754], [2.362, 7.332, 13.805], [-5.256, 7.894, 13.823], [-4.094, 10.762, 15.741], [-3.312, 5.363, 15.748], [-0.695, 4.34, 15.768], [1.994, 3.257, 15.826], [-2.915, 2.729, 15.823], [1.609, 5.901, 15.817], [-1.049, 6.984, 15.83], [-1.458, 9.675, 15.855], [-5.999, 6.45, 15.861], [-3.665, 8.07, 15.872], [-0.248, 1.627, 15.879], [-4.93, 5.214, 18.049], [-5.328, 7.904, 18.066], [0.352, 3.093, 18.061], [-2.296, 4.152, 18.086], [-3.06, 9.526, 18.086], [2.658, 4.689, 18.068], [-0.017, 5.752, 18.059], [-2.673, 6.815, 18.043], [-7.606, 6.284, 18.081], [2.25, 7.368, 18.038], [-0.395, 8.436, 18.062], [-5.975, 6.45, 20.258], [2.007, 3.23, 20.247], [-0.669, 4.324, 20.283], [-3.327, 5.402, 20.276], [-4.077, 10.758, 20.275], [1.612, 5.923, 20.254], [-1.066, 6.992, 20.258], [-3.687, 8.053, 20.263], [-0.298, 1.622, 20.236], [-2.942, 2.687, 20.267], [-1.404, 9.678, 20.277]]}, "structure_relaxed_in_r2scan": {"lattice_angstrom": [[4.176, 5.905, 0.0], [-8.351, 5.905, 0.0], [-3.181, 1.927, 40.554]], "species": ["Re", "Re", "Re", "Re", "Re", "Re", "Re", "Re", "Re", "Re", "Re", "Re", "Re", "Re", "Re", "Re", "Re", "Re", "Re", "Re", "Re", "Re", "Ga", "Ga", "As", "As", "As", "Ga", "Ga", "Ga", "Sb", "Ga", "Ga", "Sb", "Sb", "As", "As", "As", "Ga", "Ga", "Ga", "Ga", "Ga", "Ga", "Sb", "Sb", "Sb", "As", "Ga", "As", "Ga", "As", "Ga", "Ga", "Sb", "Ga", "Sb", "Ga", "Sb", "As", "Ga", "As", "Ga", "As", "Ga", "Ga", "Sb", "Ga", "Sb", "Ga", "Sb", "As", "Ga", "As", "Ga", "As", "Ga", "Ga", "Sb", "Ga", "Sb", "Ga", "Sb", "As", "As", "As", "Ga", "Ga", "Ga", "Sb", "Ga", "Ga", "Ga", "Sb", "Sb", "As", "Ga", "As", "Ga", "Ga", "As", "Re", "Re", "Re", "Re", "Re", "Re", "Re", "Re", "Re", "Re", "Re", "Re", "Re", "Re", "Re", "Re", "Re", "Re", "Re", "Re", "Re", "Re", "Re", "Re", "Re", "Re", "Re", "Re", "Re", "Re", "Re", "Re", "Re", "Re", "Re", "Re", "Re", "Re", "Re", "Re", "Re", "Re", "Re", "Re"], "cartesian_positions_angstrom": [[-4.753, 7.109, -18.092], [0.145, 7.61, -18.035], [0.88, 2.271, -18.053], [-2.463, 8.714, -18.044], [2.812, 6.527, -17.979], [-2.104, 6.006, -18.006], [-5.153, 9.835, -18.031], [-1.761, 3.332, -17.968], [-4.387, 4.436, -17.986], [-7.035, 5.514, -18.0], [0.524, 4.93, -17.917], [-5.839, 8.323, -16.05], [1.758, 7.664, -15.96], [-3.159, 7.26, -15.954], [0.266, 0.789, -15.841], [-0.857, 8.875, -15.92], [-3.514, 9.964, -15.964], [-5.382, 5.686, -15.878], [-2.813, 4.576, -15.862], [-0.55, 6.196, -15.812], [-0.187, 3.466, -15.833], [2.176, 5.109, -15.608], [-4.398, 8.26, -13.947], [1.248, 2.279, -13.857], [-4.359, 11.076, -13.834], [-4.502, 4.472, -13.827], [0.39, 5.006, -13.769], [-1.693, 7.588, -13.856], [-1.959, 3.274, -13.795], [-4.271, 5.625, -11.531], [2.082, 7.622, -11.617], [-4.27, 11.799, -11.411], [0.123, 5.834, -11.358], [-6.285, 7.39, -11.476], [-2.114, 7.171, -11.368], [-4.218, 10.326, -9.386], [0.055, 4.422, -9.329], [-4.23, 4.402, -9.362], [-2.129, 8.947, -9.398], [-2.094, 3.12, -9.419], [-6.261, 8.937, -9.358], [-4.194, 5.786, -7.294], [-4.189, 11.7, -7.302], [0.013, 5.827, -7.282], [2.099, 7.411, -7.341], [-6.266, 7.359, -7.292], [-2.108, 7.37, -7.31], [-4.176, 4.429, -5.22], [-2.088, 8.96, -5.22], [-4.176, 10.334, -5.22], [2.088, 3.055, -5.22], [0.0, 4.429, -5.22], [-2.088, 3.055, -5.22], [-4.176, 5.803, -3.132], [-2.088, 7.381, -3.132], [-4.176, 11.708, -3.132], [-6.264, 7.381, -3.132], [0.0, 5.803, -3.132], [2.088, 7.381, -3.132], [-4.176, 4.429, -1.044], [-2.088, 8.96, -1.044], [-4.176, 10.334, -1.044], [2.088, 3.055, -1.044], [0.0, 4.429, -1.044], [-2.088, 3.055, -1.044], [-4.176, 5.803, 1.044], [-2.088, 7.381, 1.044], [-4.176, 11.708, 1.044], [-6.264, 7.381, 1.044], [0.0, 5.803, 1.044], [2.088, 7.381, 1.044], [-4.176, 4.429, 3.132], [-2.088, 8.96, 3.132], [-4.176, 10.334, 3.132], [2.088, 3.055, 3.132], [0.0, 4.429, 3.132], [-2.088, 3.055, 3.132], [-4.176, 5.803, 5.22], [-2.088, 7.381, 5.22], [-4.176, 11.708, 5.22], [-6.264, 7.381, 5.22], [0.0, 5.803, 5.22], [2.088, 7.381, 5.22], [-0.053, 4.347, 7.266], [-4.192, 10.337, 7.288], [-4.139, 4.445, 7.298], [-2.06, 9.045, 7.235], [-6.281, 8.98, 7.282], [-2.135, 2.956, 7.377], [-1.987, 7.454, 9.267], [-0.048, 5.654, 9.354], [-4.067, 5.915, 9.312], [-4.134, 11.668, 9.392], [-6.241, 7.378, 9.342], [2.031, 7.27, 9.517], [-0.348, 4.415, 11.642], [-1.861, 8.367, 11.673], [-4.077, 10.743, 11.724], [0.978, 8.326, 11.67], [-6.912, 8.114, 11.708], [-3.593, 5.516, 11.765], [-2.224, 4.122, 13.432], [2.64, 4.71, 13.633], [-7.568, 6.383, 13.624], [-3.021, 9.53, 13.675], [0.055, 5.882, 13.628], [-2.682, 6.851, 13.723], [-5.026, 5.26, 13.735], [0.374, 3.133, 13.776], [-0.39, 8.443, 13.787], [2.338, 7.35, 13.813], [-5.271, 7.913, 13.786], [-4.095, 10.79, 15.733], [-3.336, 5.376, 15.753], [-0.679, 4.363, 15.754], [2.009, 3.264, 15.828], [-2.907, 2.756, 15.805], [1.591, 5.929, 15.848], [-1.064, 7.008, 15.878], [-1.46, 9.673, 15.877], [-5.99, 6.467, 15.841], [-3.698, 8.086, 15.872], [-0.261, 1.631, 15.893], [-4.92, 5.278, 18.082], [-5.302, 7.969, 18.111], [0.376, 3.152, 18.1], [-2.27, 4.205, 18.129], [-3.024, 9.583, 18.132], [2.697, 4.739, 18.098], [0.013, 5.801, 18.092], [-2.656, 6.87, 18.079], [-7.576, 6.352, 18.114], [2.265, 7.435, 18.09], [-0.366, 8.489, 18.118], [-5.987, 6.465, 20.258], [2.006, 3.228, 20.253], [-0.669, 4.33, 20.297], [-3.33, 5.4, 20.282], [-4.076, 10.767, 20.27], [1.601, 5.93, 20.256], [-1.083, 7.014, 20.239], [-3.686, 8.061, 20.273], [-0.291, 1.625, 20.227], [-2.942, 2.696, 20.269], [-1.404, 9.697, 20.286]]}}], "notes_on_the_results": {"notes": ["at electron barriers under 0.19 eV the Fermi level is inside r²SCAN's own conduction band, whose electrons may hold the barrier up", "the search could add or remove atoms at the chemical potentials given, as if from a reservoir, and the interface energy includes what that gained; had the two crystals been their only source, with pure elements left over or the alloy's proportions shifted, the same cells would give 1.40 J/m², or less if those elements reacted in turn"]}, "run_times": ["structure search with the learned potential PET-MAD, 4 runs (145 to 194 atoms): 776 to 984 s each on 16 vCPUs (AMD EPYC, Intel Xeon).", "r²SCAN relaxation in our DFT code, 2 runs (190 to 194 atoms): 332 to 481 s each on 60 vCPUs (AMD EPYC, Intel Xeon).", "r²SCAN single point in our DFT code (190 atoms): 325 s on 60 vCPUs (AMD EPYC).", "r²SCAN relaxation in our DFT code, 2 runs (145 to 146 atoms): 342 to 368 s each on 16 vCPUs (AMD EPYC, Intel Xeon).", "r²SCAN single point in our DFT code, 3 runs (145 to 194 atoms): 194 to 220 s each on 60 vCPUs (AMD EPYC, Intel Xeon)."]}